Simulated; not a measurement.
{"formula": "Sc2FeGa3", "space_group": "P-1", "property": "electric field gradients and quadrupole couplings", "method": {"name": "r²SCAN", "program": "dft", "known_error": "In our tests on 74 crystals, none a known magnet or with a U, 83 quadrupole couplings lay typically 10% from the measured ones, but small ones can be far off, and in four salts with nearly degenerate d orbitals Fe's Mössbauer splittings were mostly 1.6 to 3 times too large."}, "notes": ["The gradients are for atoms at rest. Vzz is the tensor's principal value of largest size. A coupling is the size of eQVzz/h, for the isotope's tabulated quadrupole moment Q (Stone, IAEA, INDC(NDS)-0833, 2021). A site's number counts its element's sites in the structure's order.", "The gradients are those of the magnetic state, whose order, uneven filling of the orbitals or slight distortion can give a site a gradient or an asymmetry that the structure's symmetry forbids. Where it makes a site's atoms differ, the largest is given. An NQR line leaves out the hyperfine field of that order, which would split it.", "The remaining notes are on the crystal's structure and ground state.", "r²SCAN puts the magnetic metals Cr, Fe and Co too low in energy beside many of their compounds, so one that has been made can seem unstable, most of all where that element is among its competing phases.", "r²SCAN can give a metal moments that are too large, or that the real one lacks, and can choose the wrong order."], "caution": "Some of these results are doubtful; see the notes after them.", "structure": {"cell": {"a": 5.381, "b": 5.388, "c": 7.999, "alpha": 103.81, "beta": 104.03, "gamma": 105.27}, "sites": [["Sc", "2i", 0.2175, 0.2806, 0.4968], ["Sc", "2i", 0.2366, 0.7468, 0.9809], ["Fe", "2i", 0.3924, 0.8912, 0.6657], ["Ga", "2i", 0.1835, 0.1714, 0.8279], ["Ga", "2i", 0.2141, 0.7133, 0.3366], ["Ga", "2i", 0.3446, 0.3302, 0.1703]], "relaxed_in": "r²SCAN", "starting_structure": "a calculated one from the Alexandria database"}, "values": {"sites": {"Sc1": {"Vzz_1e21_V_per_m2": 2.04, "asymmetry": 0.46, "isotope": "45Sc", "quadrupole_coupling_size_MHz": 10.8, "highest_NQR_line_MHz": 2.27}, "Sc2": {"Vzz_1e21_V_per_m2": 1.77, "asymmetry": 0.68, "isotope": "45Sc", "quadrupole_coupling_size_MHz": 9.39, "highest_NQR_line_MHz": 1.91}, "Fe": {"Vzz_1e21_V_per_m2": 5.45, "asymmetry": 0.06}, "Ga1": {"Vzz_1e21_V_per_m2": 8.48, "asymmetry": 0.7, "Vzz_axis": "at 79° to its shortest bond (to Fe)", "isotope": "69Ga", "quadrupole_coupling_size_MHz": 35.1, "highest_NQR_line_MHz": 18.9}, "Ga2": {"Vzz_1e21_V_per_m2": -4.54, "asymmetry": 0.2, "Vzz_axis": "towards a neighbouring Fe", "isotope": "69Ga", "quadrupole_coupling_size_MHz": 18.8, "highest_NQR_line_MHz": 9.45}, "Ga3": {"Vzz_1e21_V_per_m2": 7.92, "asymmetry": 0.73, "Vzz_axis": "at 77° to its shortest bond (to Fe)", "isotope": "69Ga", "quadrupole_coupling_size_MHz": 32.7, "highest_NQR_line_MHz": 17.8}}}, "ground_state": {"method": "r²SCAN", "program": "dft", "energy_above_hull_meV_per_atom": 38, "magnetic_order": "antiferromagnetic"}, "notes_on_the_results": {"notes": ["By Löwdin's projections, Ga1's p orbital along the axis of Vzz holds 0.74 electrons, and the two across it 0.89 each on average; Ga2's p orbital along the axis of Vzz holds 0.96 electrons, and the two across it 0.87 each on average; Ga3's p orbital along the axis of Vzz holds 0.76 electrons, and the two across it 0.89 each on average. These counts move charge from anions to cations, so they compare only between sites with like neighbours, and to about 0.03 electron. In our tests an imbalance of under 0.2 electron followed the gradient poorly.", "At Sc1, Sc2 and Fe, a coarser mesh of k-points may change the gradient by up to a quarter, or by 0.04 × 10²¹ V/m² where it is small.", "The remaining notes are on the crystal's structure and ground state.", "The crystal's relaxation began in space group Fmmm with 12 atoms in the primitive cell, and didn't keep that symmetry."]}, "run_times": {"this_property": ["r²SCAN single point with electric field gradients, 2 runs (24 atoms, spin-polarised): 97 s (216 k-points) and 4.8 min (480 k-points) on 16 vCPUs (AMD EPYC).", "r²SCAN single point (24 atoms, 216 k-points, spin-polarised): 84 s on 16 vCPUs (AMD EPYC).", "Together these used 2.1 vCPU-hours."]}}